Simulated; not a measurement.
{"material": "amorphous Al₆₂Si₂₁B₁₇ oxynitride with 47% N", "nominal_atomic_percent": {"Al": 26.96, "B": 7.39, "N": 26.56, "O": 29.95, "Si": 9.13}, "how_its_cells_were_made": "The learned potential PET-MAD-S 1.6 cooled 6 melts of about 100 atoms (starting temperature 3900 to 4200 K) at 110 to 120 K/ps, with its pressure corrected to DFT's, to 45% of their starting temperature, and then to 300 K in a few ps. VASP, in r²SCAN+rVV10 without spin, then relaxed each glass's atoms and volume at 0 K. Springs kept the hot anions from pairing. So fast a quench leaves more disorder than a real glass has, and the composition may really crystallise or unmix.", "cell": "Number 3 of 6. One cell's values scatter about the glass's.", "atoms_in_the_cell": {"Al": 27, "B": 7, "N": 26, "O": 30, "Si": 9}, "structure": {"method": "A learned potential's quench, last relaxed in r²SCAN+rVV10 by our DFT code.", "cubic_cell_side_angstrom": 10.088, "positions_angstrom": {"Al": [[6.64, 6.47, 9.22], [2.6, 1.86, 2.16], [3.19, 7.92, 1.93], [0.23, 2.42, 4.43], [8.67, 4.39, 4.32], [3.61, 2.34, 9.44], [0.19, 8.81, 0.86], [8.1, 8.83, 3.15], [4.06, 6.13, 4.3], [1.69, 0.66, 6.23], [7.09, 8.99, 0.76], [6.85, 6.4, 4.92], [1.34, 8.28, 3.89], [6.75, 6.16, 2.04], [3.72, 8.86, 5.33], [8.69, 5.11, 7.27], [7.69, 1.36, 3.04], [3.28, 3.34, 5.83], [6.49, 3.19, 0.78], [1.98, 8.43, 8.22], [5.61, 3.82, 8.4], [4.78, 6.98, 7.21], [3.87, 9.7, 0.16], [1.07, 3.96, 2.28], [8.75, 4.58, 1.05], [9.33, 7.85, 8.08], [1.27, 4.6, 9.27]], "B": [[6.1, 0.9, 9.24], [5.39, 9.73, 2.72], [0.01, 1.19, 1.77], [1.54, 5.19, 4.58], [2.97, 6.72, 9.98], [4.29, 1.3, 4.22], [6.26, 0.15, 5.17]], "N": [[4.7, 3.69, 0.23], [6.04, 0.29, 6.62], [5.1, 5.08, 2.84], [8.43, 9.05, 7.01], [4.27, 2.85, 7.49], [8.42, 2.89, 0.59], [7.06, 9.91, 9.29], [3.35, 6.23, 1.2], [1.56, 2.55, 6.04], [1.57, 0.17, 8.05], [5.22, 6.94, 5.46], [6.53, 2.23, 9.17], [9.54, 8.48, 4.46], [4.44, 9.23, 1.82], [6.73, 9.99, 2.24], [9.57, 2.02, 8.2], [0.56, 4.33, 3.99], [0.83, 2.12, 2.44], [4.71, 2.64, 4.65], [2.86, 4.97, 5.04], [4.67, 0.67, 8.94], [8.54, 6.04, 5.63], [0.26, 4.62, 7.82], [7.57, 0.12, 4.62], [3.0, 8.15, 9.78], [5.09, 0.0, 4.24]], "O": [[0.49, 7.49, 6.89], [1.98, 9.33, 5.11], [2.47, 5.84, 9.04], [3.08, 1.17, 0.67], [1.02, 6.58, 4.55], [6.09, 7.91, 8.0], [3.09, 1.18, 3.62], [7.04, 7.33, 3.4], [2.83, 3.68, 2.07], [8.65, 2.66, 3.72], [7.53, 3.99, 8.05], [3.34, 8.02, 7.0], [6.36, 2.7, 2.55], [3.55, 0.56, 6.24], [7.03, 5.07, 0.48], [8.28, 5.21, 2.62], [6.39, 7.36, 0.66], [3.22, 7.64, 3.76], [10.05, 0.83, 5.43], [1.8, 2.75, 9.3], [5.38, 5.6, 8.24], [8.69, 8.33, 1.41], [8.29, 6.49, 8.49], [9.1, 3.48, 5.95], [0.37, 8.15, 9.35], [0.44, 4.79, 0.82], [9.19, 0.46, 2.46], [6.78, 4.52, 4.66], [0.34, 0.6, 0.45], [1.4, 8.47, 2.12]], "Si": [[4.66, 1.14, 7.26], [5.7, 3.67, 3.75], [8.21, 2.68, 9.0], [9.83, 7.11, 5.47], [6.91, 9.32, 7.69], [8.93, 9.75, 5.53], [0.23, 3.15, 6.99], [4.02, 4.71, 1.47], [0.81, 1.3, 9.01]]}}, "density": {"method": "The volume that VASP's r²SCAN+rVV10 gave after the learned potential's quench.", "known_error": "It was 4% from the measured density (root mean square) in 45 oxide glasses and dense films.", "g_per_cm3": 3.07}, "thermal_conductivity": {"method": "Calculated by the harmonic theory of Allen and Feldman, in r²SCAN+rVV10 without spin, by our plane-wave PAW DFT code. That relaxed the cell's atoms again at its volume, to 0.003 eV/Å, and found its force constants by perturbation theory, at 500 eV and Γ. They were interpolated to 4×4×4 wavevectors, with the long-ranged forces of the Born charges. A mode's diffusivity sums its couplings to the others by the heat flux, and we gave that sum's delta function a Gaussian's standard deviation of 1.7 meV, which is four spacings of the lower half of the modes. The modes have Bose–Einstein statistics, and the structure is frozen at every temperature. Anharmonicity, the long free paths of sound waves, any electrons' heat and a film's interfaces are left out.", "known_error": "It usually reads low, and it failed its check on films. For about 55 bulk oxide glasses at room temperature, it gave a median 0.8 of the measured value, and 0.65 to 1.1 for eight in ten. About a quarter of those were measured as diffusivities, which we multiplied by our own heat capacities. For 19 oxide and nitride films the median was 0.8 too, but that range was 0.5 to 1.6, and it predicted the changes between one laboratory's films no better than assuming none. In–Zn and In–Ga–Zn oxides read 0.45 to 0.75, and no oxide of Hf or Zr could be checked. Other temperatures are nearly unchecked, and the cold values can be much lower still, as Si₃N₄'s was at 100 K.", "cautions": ["Some of these results are doubtful; see the notes after them."], "at_300_k_w_per_m_k": 1.41, "along_x_y_and_z_at_300_k_w_per_m_k": [1.4, 1.34, 1.49], "by_temperature_w_per_m_k": {"100 K": 0.533, "150 K": 0.852, "200 K": 1.1, "250 K": 1.28, "300 K": 1.41, "400 K": 1.59, "500 K": 1.69, "600 K": 1.75}, "notes_on_the_results": {"cautions": ["In this cell, halving or doubling the Gaussian changes the value at 100 K by 17%."]}}, "dielectric_response": {"method": "Perturbation theory in r²SCAN+rVV10 by our DFT code, on a shifted 2×2×2 mesh, with the ions' part from the harmonic modes at Γ. One soft mode can dominate that part in a cell.", "known_error": "These weren't themselves checked against measurements. In 356 oxide cells both constants were a median 2% above those of a method in VASP, whose static constant erred by about 25% against measured oxides. That one was 1.6 to 1.8 times too high for five of nine films with much La or Zr, and only 0.4 to 0.6 of the four highest measured constants, those of Nb₂O₅, SrTa₂O₆, LaLuO₃ and a bismuth borate.", "electronic_dielectric_constant": 3.46, "static_dielectric_constant": 9.48, "mean_born_charges_e": {"Al": 2.83, "B": 2.08, "N": -2.27, "O": -2.0, "Si": 3.12}}, "run_times": ["r²SCAN+rVV10 relaxation, perturbation theory with a field and Allen–Feldman sums in our DFT code (99 atoms): 326 s on 16 vCPUs (AMD EPYC)."]}